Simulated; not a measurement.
{"formula": "La2CoCuN", "space_group": "P4/mmm", "property": "optical response and colour of a metal", "method": {"name": "r²SCAN", "program": "dft", "known_error": "In our tests on 21 metals, its reflectance near 633 nm missed the measured one by 4 percentage points in the median, but by 19 to 28 in copper, TiN and AuAl₂, and in an earlier test by 38 in VN."}, "notes": ["The spectrum is that of independent particles, without local fields or spin–orbit coupling. The free electrons' damping isn't calculated, but taken as 0.1 eV. The transitions between bands are smeared by 0.1 eV, and their lifetimes, which would smooth peaks and dips, are left out.", "A reflectance is a flat surface's at normal incidence, and the colour is that of its mirror reflection in daylight. They and ε are means over polarisations. The film is free-standing and has that mean ε, and the sunlight is AM1.5G. The sphere is far smaller than the wavelength, and a value for a range is a mean over photon energy.", "r²SCAN puts the filled d bands of Cu too high, so any transitions from them begin too low, in a true metal by some tenths of an eV. These are the figures of the magnetic order that is given, and can change much with that order. The plasma energy and colour can be far off if the moments are false. r²SCAN misplaces the f levels of La, so the transitions from or to them are unreliable.", "The lowest plasmon is taken as the first energy at which ε₁ rises through zero with an ε₂ under 2, or under 5 if that zero is sharp. The strongest peak of energy loss can lie far higher. Over 8 eV ε₁ often grazes zero, so the plasmon can be many eV wide, and another zero could have counted. Its energy hasn't been tested against measurement.", "The remaining notes are on the crystal's structure and ground state.", "r²SCAN can give a metal moments that are too large, or that the real one lacks, and can choose the wrong order."], "structure": {"cell": {"a": 5.209, "c": 3.644}, "sites": [["La", "2e", 0, 0.5, 0.5], ["Co", "1a", 0, 0, 0], ["Cu", "1c", 0.5, 0.5, 0], ["N", "1b", 0, 0, 0.5]], "relaxed_in": "r²SCAN", "starting_structure": "a calculated one from the Alexandria database"}, "values": {"unscreened_plasma_energy_of_free_electrons_eV": 3.34, "polarisation_of_plasmon_and_onset": "along c", "lowest_plasmon_eV": 10.47, "interband_onset_eV": null, "reflectance_percent": {"450 nm": 46, "550 nm": 51, "633 nm": 52, "650 nm": 51}, "permittivity_at_633_nm": {"ε1": 0.15, "ε2": 17}, "interband_ε2": {"0.5 eV": 31, "0.75 eV": 28, "1 eV": 27, "1.25 eV": 28, "1.5 eV": 20, "2 eV": 17, "3 eV": 9.3, "5 eV": 6.7}, "colour_CIELAB": {"L*": 77, "a*": 0, "b*": 5, "C*": 5}, "sunlight_absorbed_by_an_opaque_piece_percent": 46, "daylight_through_a_10_nm_film_percent": 31, "width_of_hyperbolic_range_eV": null, "absorption_of_a_small_sphere_in_water_um2_per_um3": {"400 to 700 nm": 21, "700 to 1350 nm": 6.6}, "mean_interband_ε2_from_800_to_2500_nm": 26}, "ground_state": {"method": "r²SCAN", "program": "dft", "energy_above_hull_meV_per_atom": 114, "magnetic_order": "antiferromagnetic"}, "notes_on_the_results": {"notes": ["The free electrons' plasma energy is 3.34 eV (3.1 across c and 3.8 along c). The plasmon is given for light polarised along c, where the crystal conducts best. That polarisation's ε₁ first rises through zero at 0.76 eV, but with an ε₂ of 32 that is too damped to count as a plasmon. The lowest zero that is sharp, or has little loss, is the plasmon at 10.47 eV.", "For light polarised along c, the ε₂ of the transitions between bands is already over 1 at 0.3 eV, the lowest energy that is looked at, so no onset is given. A clear window, in which it stays under 1 just above the plasmon, is looked for only where the plasmon lies under 5 eV.", "At 633 nm, by axis, ε is 2.4 + 18i across c and −4.4 + 15i along c. Depending on the polarisation, it reflects 50% across c and 56% along c, a contrast of 7 points by the unrounded values.", "The absorption of a small sphere of it in water has no strong, clear peak between 0.5 and 5 eV, but rises to 73 μm² per μm³ by 5 eV. The sphere's plasmon needs ε₁ near −3.5 and a small ε₂.", "From 0.72 eV to 1.29 eV, ε₁ is negative for one polarisation and positive for another, and that is the widest of several such stretches. But to count as hyperbolic it has to be larger in size than ε₂ in both, and no such range is 0.05 eV wide. Within that stretch it comes nearest at 0.92 eV, where ε is −1.2 + 26i across c and 4.7 + 35i along c.", "The order of its spins splits polarisations that the structure makes alike, so its contrast between polarisations and any hyperbolic range may owe something to that order, and aren't given as values."]}, "run_times": {"this_property": ["r²SCAN single point with independent-particle optics (10 atoms, 420 k-points, 210-point k-mesh for the optics, 181 bands, k·p interpolation between the k-points, spin-polarised): 94 s on 16 vCPUs (Intel Xeon)."]}}